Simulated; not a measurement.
{"formula": "Cs2CeAsS3Cl2", "space_group": "Pnma", "property": "electric field gradients and quadrupole couplings", "method": {"name": "r²SCAN+rVV10", "program": "dft", "known_error": "In our tests on 74 crystals, none a known magnet or with a U, 83 quadrupole couplings lay typically 10% from the measured ones, but small ones can be far off, and in four salts with nearly degenerate d orbitals Fe's Mössbauer splittings were mostly 1.6 to 3 times too large."}, "notes": ["The gradients are for atoms at rest. Vzz is the tensor's principal value of largest size. A coupling is the size of eQVzz/h, for the isotope's tabulated quadrupole moment Q (Stone, IAEA, INDC(NDS)-0833, 2021). A site's number counts its element's sites in the structure's order.", "Spin–orbit coupling is left out, which can move the gradients at and beside Ce. In our tests it moved some heavy elements' by next to nothing, and Bi's in Bi₂Se₃ by over half.", "The gradients are those of the magnetic state, whose order, uneven filling of the orbitals or slight distortion can give a site a gradient or an asymmetry that the structure's symmetry forbids. Where it makes a site's atoms differ, the largest is given. An NQR line leaves out the hyperfine field of that order, which would split it.", "The remaining notes are on the crystal's structure and ground state.", "r²SCAN leaves the 4f electron of trivalent Ce at the Fermi level, which can make an insulator a metal. A partly filled 4f shell has several states in r²SCAN, and a calculation can end in one that is up to 0.1 eV per atom above the lowest.", "r²SCAN+rVV10 can choose the wrong magnetic order, or give one to a crystal that really has none."], "caution": "The crystal's structure or ground state is in some doubt; see the notes after the results.", "values": {"sites": {"Cs1": {"Vzz_1e21_V_per_m2": 4.82, "asymmetry": 0.47, "isotope": "133Cs", "quadrupole_coupling_size_MHz": 0.4, "highest_NQR_line_MHz": 0.084}, "Cs2": {"Vzz_1e21_V_per_m2": -6.33, "asymmetry": 0.61, "isotope": "133Cs", "quadrupole_coupling_size_MHz": 0.525, "highest_NQR_line_MHz": 0.108}, "Ce": {"Vzz_1e21_V_per_m2": null}, "As": {"Vzz_1e21_V_per_m2": -18.7, "asymmetry": 0.01, "isotope": "75As", "quadrupole_coupling_size_MHz": 141, "highest_NQR_line_MHz": 70.3}, "S1": {"Vzz_1e21_V_per_m2": 15.0, "asymmetry": 0.18, "isotope": "33S", "quadrupole_coupling_size_MHz": 25.2, "highest_NQR_line_MHz": 12.7}, "S2": {"Vzz_1e21_V_per_m2": 15.6, "asymmetry": 0.08, "isotope": "33S", "quadrupole_coupling_size_MHz": 26.1, "highest_NQR_line_MHz": 13.1}, "Cl1": {"Vzz_1e21_V_per_m2": 3.57, "asymmetry": 0.69, "Vzz_axis": "along a (towards a neighbouring Ce)", "isotope": "35Cl", "quadrupole_coupling_size_MHz": 7.05, "highest_NQR_line_MHz": 3.79}, "Cl2": {"Vzz_1e21_V_per_m2": 2.86, "asymmetry": 0.77, "Vzz_axis": "towards a neighbouring Ce", "isotope": "35Cl", "quadrupole_coupling_size_MHz": 5.65, "highest_NQR_line_MHz": 3.09}}}, "structure": {"cell": {"a": 17.655, "b": 6.579, "c": 9.362}, "sites": [["Cs", "4c", 0.0712, 0.25, 0.0415], ["Cs", "4c", 0.2797, 0.25, 0.3388], ["Ce", "4c", 0.4401, 0.25, 0.934], ["As", "4c", 0.1368, 0.25, 0.6282], ["S", "4c", 0.0914, 0.25, 0.4044], ["S", "8d", 0.062, 0.5049, 0.7007], ["Cl", "4c", 0.2787, 0.25, 0.9707], ["Cl", "4c", 0.3918, 0.25, 0.6411]], "relaxed_in": "r²SCAN+rVV10", "starting_structure": "a calculated one from the Materials Project"}, "ground_state": {"method": "r²SCAN+rVV10", "program": "dft", "energy_above_hull_meV_per_atom": 9, "magnetic_order": "ferromagnetic", "kind_of_order_is_decided_in_this_method": false}, "notes_on_the_results": {"notes": ["In 10²¹ V/m², Vzz comes out as +8.78 (asymmetry 0.62) at Ce. That isn't given as a value, since the f shell may be partly filled, and this calculation can't be relied on for which of its orbitals are filled.", "By Löwdin's projections, Cl1's p orbital along the axis of Vzz holds 1.78 electrons, and the two across it 1.85 each on average; Cl2's p orbital along the axis of Vzz holds 1.78 electrons, and the two across it 1.84 each on average. These counts move charge from anions to cations, so they compare only between sites with like neighbours, and to about 0.03 electron. In our tests an imbalance of under 0.2 electron followed the gradient poorly.", "The remaining notes are on the crystal's structure and ground state.", "The magnetic order is undecided, since the runs disagree on how the lowest states rank.", "The magnetic order is in doubt, since the runs that ranked the orders may have filled the orbitals differently.", "Beside the open 4f shell of trivalent Ce, the gap in r²SCAN+rVV10 usually opens at the 4f levels, and one of this size was typically a third of HSE06's in our tests."]}, "run_times": {"this_property": ["r²SCAN+rVV10 single point with electric field gradients, 3 runs (36 atoms, 40 k-points, spin-polarised): 15 to 24 min each on 16 vCPUs (AMD EPYC), summing to 59 min.", "r²SCAN+rVV10 single point (36 atoms, 40 k-points, spin-polarised): 22 min on 16 vCPUs (AMD EPYC).", "Together these used 22 vCPU-hours."]}}